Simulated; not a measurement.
{"formula": "KCrUO6(NO3)", "space_group": "P2_1/c", "property": "band gap", "method": {"name": "HSE06, without phonons or spin–orbit coupling, but for the values that name the coupling", "program": "dft", "known_error": ""}, "notes": ["HSE06's band edges were sought on its k-mesh, at points where the ground state's bands lie at or near their edges, and where its own levels pointed to a narrower gap. So a place that symmetry doesn't fix is usually taken from those bands, and is only rough.", "The change that spin–orbit coupling makes to the gap is from HSE06 made self-consistent with it.", "HSE06's band edges weren't searched for again with the coupling, so its gap with that may really be narrower.", "Coordinates of k are in the reciprocal axes of the conventional cell."], "caution": "The crystal's structure or ground state is in some doubt; see the notes after the results.", "values": {"band_gap_eV": 3.93, "gap_type": "indirect", "valence_top_at": "Γ", "conduction_bottom_at": "near k = (0.17, 0.37, 0)", "least_direct_gap_eV": 3.96, "least_direct_gap_at": "near k = (0, 0.18, 0)", "band_gap_with_spin_orbit_eV": 3.8, "gap_type_with_spin_orbit": "indirect, but nearly direct", "least_direct_gap_with_spin_orbit_eV": 3.82}, "structure": {"cell": {"a": 10.026, "b": 7.225, "c": 14.292, "beta": 125.16}, "sites": [["K", "4e", 0.1831, 0.0545, 0.1849], ["Cr", "4e", 0.3618, 0.5681, 0.312], ["U", "4e", 0.3149, 0.7038, 0.0389], ["N", "4e", 0.1223, 0.133, 0.4229], ["O", "4e", 0.0362, 0.235, 0.8719], ["O", "4e", 0.1278, 0.6703, 0.4731], ["O", "4e", 0.1702, 0.0231, 0.378], ["O", "4e", 0.1714, 0.0929, 0.5249], ["O", "4e", 0.2321, 0.0933, 0.7666], ["O", "4e", 0.3218, 0.6972, 0.2021], ["O", "4e", 0.3529, 0.6993, 0.4029], ["O", "4e", 0.4529, 0.5232, 0.624], ["O", "4e", 0.4984, 0.0778, 0.3885]], "relaxed_in": "r²SCAN", "starting_structure": "a calculated one from the Materials Project"}, "ground_state": {"method": "r²SCAN", "program": "dft", "energy_above_hull_meV_per_atom": 0, "band_gap_eV": 2.48, "band_gap_with_spin_orbit_eV": 2.24, "magnetic_order": "none"}, "notes_on_the_results": {"notes": ["A uranyl group also absorbs light from about 2.5 eV (Skrodzki et al., 2018, Sci. Rep. 8, 11629), by an excitation within the group, which a band gap leaves out.", "The remaining notes are on the crystal's structure and ground state.", "The ground state's band edges weren't searched for again with spin–orbit coupling, so its gap with that may be too wide."]}, "run_times": {"this_property": ["HSE06 single point with band energies, 2 runs (52 atoms): 3.8 min (9 k-points, bands at 2 k-points) and 10 min (12 k-points, bands at 9 k-points) on 32 vCPUs (AMD EPYC).", "HSE06+SOC single point with band energies (52 atoms, 9 k-points, bands at 2 k-points): 25 min on 32 vCPUs (Intel Xeon).", "Together these used 21 vCPU-hours."]}}